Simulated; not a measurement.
{"formula": "Ba2Cu2CoO2S2", "space_group": "I4/mmm", "property": "relaxed structure and formation energy", "method": {"name": "r²SCAN", "program": "dft", "known_error": "On compounds other than oxides and halides in our tests, it missed measured formation enthalpies by 0.06 eV per atom and volumes by 1.6% on average. Its competing phases and elements may have used one too. Put on one zero, their energies agreed within 0.13 meV per atom in nine of ten, but about one magnetic run in fifty ended in another state."}, "notes": ["A learned potential took the relaxation's first steps, and DFT finished it. No distortion of lower symmetry was looked for, except any that an order of spins or orbitals brings, so the crystal may be unstable against one.", "The hull is built from a list of measured and predicted phases of these elements, in the same method. Most of those were relaxed by a learned potential and then loosely by DFT, which in a few left the potential's cell as it was.", "In our tests the cohesive energies of 22 transition metals missed by 0.4 eV per atom on average, and a compound carries its elements' errors in proportion.", "Our list of phases has no other structure of this formula, so none was compared.", "Its gap is called direct or indirect in the zone of the magnetic cell, which is twice as large as the crystal's primitive cell and folds its bands.", "r²SCAN can choose the wrong magnetic order, or give one to a crystal that really has none.", "r²SCAN puts the magnetic metals Cr, Fe and Co too low in energy beside many of their compounds, so this crystal's energy above the hull may be too high."], "caution": "Some of these results are doubtful; see the notes after them.", "structure": {"cell": {"a": 4.006, "c": 19.366}, "sites": [["Ba", "4e", 0, 0, 0.4036], ["Cu", "4d", 0, 0.5, 0.25], ["Co", "2a", 0, 0, 0], ["O", "4c", 0, 0.5, 0], ["S", "4e", 0, 0, 0.1812]], "relaxed_in": "r²SCAN", "before_relaxation": {"source": "a calculated one from the Materials Project", "space_group": "I4/mmm", "cell": {"a": 4.006, "c": 19.766}, "sites": [["Ba", "4e", 0, 0, 0.4029], ["Cu", "4d", 0, 0.5, 0.25], ["Co", "2a", 0, 0, 0], ["O", "4c", 0, 0.5, 0], ["S", "4e", 0, 0, 0.1812]]}}, "values": {"formation_energy_eV_per_atom": -1.537, "energy_above_hull_meV_per_atom": 90, "cohesive_energy_eV_per_atom": 4.67, "band_gap_eV": 0.93, "gap_is_direct": true, "least_direct_gap_eV": 0.93, "density_g_per_cm3": 5.95, "volume_Å3_per_atom": 17.26, "magnetic_order": "antiferromagnetic", "kind_of_order_is_decided_in_this_method": true, "net_moment_μB_per_formula_unit": 0.0, "dimensions_of_bonding": 3, "is_polar": false, "nearest_neighbours_Å": {"Co–O": 2.0, "Cu–S": 2.41, "Ba–O": 2.74}, "neighbours": {"Ba": "4 O at 2.74 Å and 4 S at 3.27 Å", "Cu": "4 S at 2.41 Å and 4 Cu at 2.83 Å [CuS₄ tetrahedron]", "Co": "4 O at 2.00 Å [CoO₄ square]", "O": "2 Co at 2.00 Å (180° apart) and 4 Ba at 2.74 Å", "S": "4 Cu at 2.41 Å and 4 Ba at 3.27 Å"}, "shortest_distances_of_other_pairs_Å": {"Ba–Co": 3.39, "Ba–Cu": 3.59, "Ba–Ba": 3.73}, "lowest_mixture_of_other_formulas": [{"formula": "BaS", "space_group": "Fm-3m", "share_of_atoms": 0.333, "formation_energy_eV_per_atom": -2.428, "structure_is_from": "the Materials Project"}, {"formula": "BaSO4", "space_group": "Pnma", "share_of_atoms": 0.333, "formation_energy_eV_per_atom": -2.453, "structure_is_from": "the Materials Project"}, {"formula": "Cu", "share_of_atoms": 0.222}, {"formula": "Co", "share_of_atoms": 0.111}], "energy_above_that_mixture_meV_per_atom": 90}, "notes_on_the_results": {"notes": ["Through its 4 O and 4 S, Ba shares faces with 5 Ba, edges with 4 Cu and 4 Co, and corners with 8 Ba and 8 Cu. Through its 4 S, Cu shares edges with 4 Ba and 4 Cu, and corners with 8 Ba and 4 Cu (Cu–S–Cu 113°). Through its 4 O, Co shares edges with 8 Ba, and corners with 4 Co (Co–O–Co 180°).", "The formation energy is relative to bcc Ba, fcc Cu, ferromagnetic fcc Co (lower in r²SCAN than its usual form), O₂ molecules and orthorhombic S₈.", "The relaxed crystal is itself among the listed phases, one from the Materials Project, and the Materials Project or the COD lists a sample in its space group.", "In its magnetic order, a distortion strains the crystal by up to 0.9%, which is averaged out in the structure that is given.", "Without a U, the gap in r²SCAN of a compound with moments on an open d shell can be several times too narrow."]}, "run_times": {"relaxation_and_ground_state": ["r²SCAN single point, 6 runs (9 atoms, spin-polarised): from 73 s (64 k-points) to 3.4 min (576 k-points) on 4 vCPUs (AMD EPYC), summing to 13 min.", "r²SCAN single point (18 atoms, 144 k-points, spin-polarised, light settings): 3.0 min on 16 vCPUs (AMD EPYC).", "r²SCAN relaxation, with its SCF unconverged (9 atoms, 243 k-points, spin-polarised): 33 s on 16 vCPUs (AMD EPYC).", "r²SCAN relaxation, 2 runs (9 atoms, spin-polarised, 7 steps): 80 s (576 k-points) and 2.5 min (243 k-points) on 16 vCPUs (AMD EPYC).", "r²SCAN single point, 3 runs (9 atoms, light settings): from 11 s (288 k-points) to 12 s (147 k-points, spin-polarised) on 4 vCPUs (AMD EPYC), summing to 35 s.", "r²SCAN single point, 7 runs (18 atoms, spin-polarised): from 14 s (144 k-points, light settings) to 65 s (280 k-points) on 16 vCPUs, summing to 2.9 min.", "r²SCAN relaxation, 6 runs (spin-polarised): from 14 s (18 atoms, 80 k-points, 5 steps) to 56 s (18 atoms, 144 k-points, 6 steps) on 16 vCPUs, summing to 3.1 min.", "r²SCAN single point with band energies, 2 runs (18 atoms, 128 k-points, spin-polarised): 17 s (bands at 4 k-points) and 35 s (bands at 99 k-points) on 16 vCPUs (AMD EPYC).", "Together these used 4.7 vCPU-hours."]}}